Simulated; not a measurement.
{"formula": "Sr2Mn(OH)6", "space_group": "P2_1/c", "property": "electric field gradients and quadrupole couplings", "method": {"name": "r²SCAN+U (U = 1.7 eV on Mn)", "program": "dft", "known_error": "In our tests on 74 crystals, none a known magnet or with a U, 83 quadrupole couplings lay typically 10% from the measured ones, but small ones can be far off, and in four salts with nearly degenerate d orbitals Fe's Mössbauer splittings were mostly 1.6 to 3 times too large."}, "notes": ["The gradients are for atoms at rest. Vzz is the tensor's principal value of largest size. A coupling is the size of eQVzz/h, for the isotope's tabulated quadrupole moment Q (Stone, IAEA, INDC(NDS)-0833, 2021). A site's number counts its element's sites in the structure's order.", "The gradients are those of the magnetic state, whose order, uneven filling of the orbitals or slight distortion can give a site a gradient or an asymmetry that the structure's symmetry forbids. Where it makes a site's atoms differ, the largest is given. An NQR line leaves out the hyperfine field of that order, which would split it.", "Our tests had no ²H. Where water or a CH₃, NH₃ or NH₄ group turns, a measured coupling is an average, and can be far smaller.", "The remaining notes are on the crystal's structure and ground state.", "In our tests on oxides of divalent Mn or Ni, the gap in r²SCAN with a U was mostly too narrow, by up to 1.8 eV.", "r²SCAN+U can choose the wrong magnetic order, or give one to a crystal that really has none."], "structure": {"cell": {"a": 5.802, "b": 6.238, "c": 9.996, "beta": 125}, "sites": [["Sr", "4e", 0.2799, 0.0744, 0.747], ["Mn", "2a", 0, 0, 0], ["O", "4e", 0.1428, 0.0354, 0.2546], ["O", "4e", 0.229, 0.711, 0.0532], ["O", "4e", 0.3812, 0.2081, 0.0577], ["H", "4e", 0.2947, 0.5673, 0.8146], ["H", "4e", 0.309, 0.6996, 0.9914], ["H", "4e", 0.287, 0.1856, 0.4713]], "relaxed_in": "r²SCAN+U (U = 1.7 eV on Mn)", "starting_structure": "a measured one from the Crystallography Open Database"}, "values": {"sites": {"Sr": {"Vzz_1e21_V_per_m2": -3.04, "asymmetry": 0.73, "isotope": "87Sr", "quadrupole_coupling_size_MHz": 22.4, "highest_NQR_line_MHz": 3.57}, "Mn": {"Vzz_1e21_V_per_m2": 4.96, "asymmetry": 0.71, "Vzz_axis": "towards a neighbouring O", "isotope": "55Mn", "quadrupole_coupling_size_MHz": 39.6, "highest_NQR_line_MHz": 11.0}, "O1": {"Vzz_1e21_V_per_m2": 12.1, "asymmetry": 0.26, "isotope": "17O", "quadrupole_coupling_size_MHz": 7.47, "highest_NQR_line_MHz": 2.21}, "O2": {"Vzz_1e21_V_per_m2": 12.4, "asymmetry": 0.1, "isotope": "17O", "quadrupole_coupling_size_MHz": 7.71, "highest_NQR_line_MHz": 2.31}, "O3": {"Vzz_1e21_V_per_m2": 11.5, "asymmetry": 0.24, "isotope": "17O", "quadrupole_coupling_size_MHz": 7.14, "highest_NQR_line_MHz": 2.12}, "H1": {"Vzz_1e21_V_per_m2": 4.06, "asymmetry": 0.04, "isotope": "2H", "quadrupole_coupling_size_MHz": 0.281, "highest_NQR_line_MHz": 0.213}, "H2": {"Vzz_1e21_V_per_m2": 4.31, "asymmetry": 0.01, "isotope": "2H", "quadrupole_coupling_size_MHz": 0.298, "highest_NQR_line_MHz": 0.224}, "H3": {"Vzz_1e21_V_per_m2": 3.99, "asymmetry": 0.0, "isotope": "2H", "quadrupole_coupling_size_MHz": 0.276, "highest_NQR_line_MHz": 0.207}}}, "ground_state": {"method": "r²SCAN+U", "program": "dft", "energy_above_hull_meV_per_atom": 0, "magnetic_order": "antiferromagnetic"}, "notes_on_the_results": {"notes": ["By Löwdin's projections, Mn's d orbitals hold 5.22 electrons, and dxy + dx²−y² − (dxz + dyz)/2 − dz² is +0.02, with z along the axis of Vzz. These counts move charge from anions to cations, so they compare only between sites with like neighbours, and to about 0.03 electron. A positive imbalance makes Vzz more positive, but uneven p orbitals, which aren't counted, often outweigh it."]}, "run_times": {"this_property": ["r²SCAN+U single point with electric field gradients (30 atoms, 140 k-points, spin-polarised): 38 s on 16 vCPUs (AMD EPYC).", "r²SCAN+U single point (30 atoms, 140 k-points, spin-polarised): 55 s on 16 vCPUs (AMD EPYC).", "Together these used 25 vCPU-minutes."]}}